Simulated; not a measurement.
{"formula": "C10H8IN3NiO", "space_group": "C2/m", "property": "orbital make-up of the electronic states", "method": {"name": "r²SCAN+rVV10, with Löwdin's projections of the states", "program": "our DFT code", "known_error": "In our tests on 61 crystals, our DFT code and VASP agreed within 0.05 eV on a centre and 1 point on a share nine times in ten, but another choice of orbitals often changes a share by 10 to 60% of itself, and typically moves a centre by 0.1 eV, or by 0.3 for an early metal's d and 0.7 for a metal's p."}, "notes": ["Our DFT code projects the states on free atoms' orbitals, made orthogonal by Löwdin's method, and our own script averages over energy, so counts and shares are approximate.", "A shell's centre is the mean energy of the middle 80% of its filled states, over all its element's atoms, and its marks are the means around their 10% and 90% points. Its count includes its share of the bonds, so a formally empty shell has one too.", "Energies are from the valence-band top, and states are counted down to −12 eV. A shell may have gaps between its marks, so its centre is a mean and needn't be a level. Weight in a distant band can pull a mark far out, and the centre too.", "The shares of the highest filled and the lowest empty state are means over any states that are degenerate with them. Those within 0.3 eV can differ, since a flatter band nearby can outweigh that state.", "The rest of the states lies in shells that aren't named, such as most elements' outer s, or in no orbital, as between the atoms. Most metals' empty p shells aren't projected on, so their neighbours' counts and shares take in part of that weight.", "These states are calculated without spin–orbit coupling, which would split I 5p."], "caution": "Some of these results are doubtful; see the notes after them.", "values": {"filled_shells": {"Ni 3d": {"electrons_per_atom": 8.5, "centre_eV": -1.35, "lower_mark_eV": -4.0, "upper_mark_eV": -0.1}, "C 2p": {"electrons_per_atom": 2.6, "centre_eV": -5.61, "lower_mark_eV": -9.5, "upper_mark_eV": -2.3}, "O 2p": {"electrons_per_atom": 3.9, "centre_eV": -6.52, "lower_mark_eV": -8.5, "upper_mark_eV": -1.1}, "N 2p": {"electrons_per_atom": 3.3, "centre_eV": -5.88, "lower_mark_eV": -9.2, "upper_mark_eV": -1.9}, "H 1s": {"electrons_per_atom": 0.7, "centre_eV": -6.55, "lower_mark_eV": -10.0, "upper_mark_eV": -4.1}, "I 5p": {"electrons_per_atom": 5.5, "centre_eV": -1.23, "lower_mark_eV": -2.6, "upper_mark_eV": -0.2}}, "shares_within_0.3_eV_of_the_valence_band_top_percent": {"Ni 3d": 51, "I 5p": 25, "N 2p": 9, "C 2p": 6, "O 2p": 5, "the rest": 4}, "shares_within_0.3_eV_of_the_conduction_band_bottom_percent": {"C 2p": 35, "N 2p": 32, "Ni 3d": 13, "O 2p": 11, "I 5p": 5, "the rest": 4}, "shares_of_the_highest_filled_state_percent": {"Ni 3d": 46, "I 5p": 31, "N 2p": 11, "O 2p": 4, "C 2p": 4, "the rest": 3}, "shares_of_the_lowest_empty_state_percent": {"N 2p": 31, "C 2p": 26, "Ni 3d": 18, "O 2p": 14, "I 5p": 8, "the rest": 4}}, "structure": {"cell": {"a": 13.685, "b": 11.926, "c": 7.497, "beta": 112.6}, "sites": [["Ni", "4i", 0.1923, 0, 0.028], ["C", "8j", 0.0048, 0.0613, 0.2563], ["C", "8j", 0.0128, 0.2898, 0.7697], ["C", "8j", 0.0787, 0.2426, 0.3651], ["C", "8j", 0.0876, 0.127, 0.3784], ["C", "8j", 0.0921, 0.2196, 0.8862], ["O", "4i", 0.3545, 0, 0.3881], ["N", "4i", 0.2773, 0, 0.2482], ["N", "8j", 0.0841, 0.1076, 0.8745], ["H", "8j", 0.0226, 0.3797, 0.7884], ["H", "8j", 0.142, 0.2957, 0.458], ["H", "8j", 0.1574, 0.088, 0.4842], ["H", "8j", 0.1637, 0.2535, 0.995], ["I", "4i", 0.3141, 0, 0.8365]], "relaxed_in": "r²SCAN+rVV10", "starting_structure": "a measured one from the Crystallography Open Database"}, "ground_state": {"method": "r²SCAN+rVV10", "program": "our DFT code", "energy_above_hull_meV_per_atom": 279, "magnetic_order": "none"}, "notes_on_the_results": {"notes": ["What a shell has below the lowest energy that is counted, as in the 2s bands of N, O and F, is left out, so its count can be short. That limit may run through a band here, so the marks and centres of H 1s may depend on it.", "The remaining notes are on the crystal's structure and ground state.", "In our tests on crystals of molecules, so narrow a gap in r²SCAN+rVV10 was typically 40 to 50% narrower than HSE06's."]}, "run_times": {"this_property": ["Our DFT code, r²SCAN+rVV10 single point with density of states (48 atoms, 36 k-points, 392-point k-mesh for the density of states): 3.3 min on 16 vCPUs (Intel Xeon)."]}}